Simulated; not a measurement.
{"formula": "Na2BaCuV2O8", "space_group": "C2/c", "property": "phonon spectrum", "method": {"name": "harmonic phonons by finite displacements in r²SCAN", "program": "The DFT code for the forces and phonopy 4.13 for the interpolation, with our own scripts for the force constants and sums", "known_error": "In our tests of r²SCAN on magnetic insulators, mostly with a U, the highest optical frequency at Γ, without any longitudinal shift, was typically 1% from the measured one and at worst 35% (17 crystals), and the entropy, which lacks the spins' part, up to 22% too low (4)."}, "notes": ["The force constants are from frozen waves at 6 distinct wavevectors, on a superlattice that is at least 10 Å across.", "The LO–TO splitting is from Born charges and ε∞ found by perturbation theory with PBEsol+U, on the crystal as relaxed in PBEsol+U, with a U of 7 eV on Cu and 2.4 eV on V, so the longitudinal modes and the highest frequency are less sure than the rest.", "The sums over the modes are given whether or not the crystal survives to each temperature, and leave out anharmonicity, thermal expansion and the spins' part.", "An instability between the calculated wavevectors could be missed, as could a weak one to a uniform strain.", "The Debye temperature is that of a Debye spectrum with the same mean frequency, and can lie far from the usual one, which rests on the sound waves.", "The dispersion's lines are in the reciprocal axes of the conventional cell, and run from Γ up to the wave that doubles the primitive cell. A point with * is interpolated, which is least sure for the lowest branches, and can make a real mode imaginary. At ζ = 0 the longitudinal modes have their shift for that direction.", "Wavevectors q are in the reciprocal axes of the conventional cell.", "The remaining notes are on the crystal's structure and ground state.", "r²SCAN can choose the wrong magnetic order, or give one to a crystal that really has none."], "caution": "The crystal's structure or ground state is in some doubt; see the notes after the results.", "values": {"has_imaginary_modes": false, "highest_frequency_cm-1": 938, "optical_frequencies_at_gamma_cm-1": [48, 54, 77, 78, 94, 99, 107, 114, 115, 116, 119, 122, 132, 132, 138, 140, 141, 150, 151, 152, 152, 155, 159, 168, 169, 178, 180, 184, 184, 188, 188, 190, 190, 198, 207, 227, 227, 228, 246, 253, 254, 258, 265, 282, 291, 334, 335, 342, 344, 360, 369, 372, 372, 380, 384, 397, 400, 404, 415, 416, 417, 419, 422, 433, 443, 734, 734, 750, 750, 791, 798, 809, 809, 847, 870, 870, 870, 883, 894, 896, 938], "frequencies_at_zone_boundary_cm-1": {"q = (0, 0, 1/2)": [28, 28, 36, 36, 67, 67, 88, 88, 90, 90, 114, 114, 121, 121, 131, 131, 138, 138, 144, 144, 148, 148, 150, 150, 156, 156, 169, 169, 172, 172, 184, 184, 188, 188, 191, 191, 205, 205, 232, 232, 244, 244, 252, 252, 264, 264, 291, 291, 335, 335, 343, 343, 365, 365, 373, 373, 382, 382, 400, 400, 410, 410, 418, 418, 422, 422, 444, 444, 734, 734, 750, 750, 798, 798, 809, 809, 870, 870, 870, 870, 895, 895, 938, 938], "q = (1/2, 1/2, 0)": [47, 62, 63, 69, 78, 79, 81, 97, 101, 102, 104, 116, 120, 123, 126, 130, 136, 141, 146, 149, 149, 155, 163, 165, 175, 178, 182, 185, 189, 192, 197, 198, 201, 205, 209, 215, 216, 218, 230, 230, 234, 240, 241, 250, 252, 262, 277, 284, 309, 323, 334, 342, 353, 361, 370, 372, 384, 386, 392, 393, 400, 401, 415, 420, 421, 433, 434, 441, 737, 750, 781, 790, 790, 822, 826, 837, 860, 863, 865, 874, 879, 893, 911, 918], "q = (1/2, 1/2, 1/2)": [52, 57, 67, 71, 78, 78, 82, 85, 102, 104, 116, 117, 121, 124, 130, 131, 134, 140, 141, 145, 150, 153, 158, 167, 176, 177, 179, 184, 191, 193, 195, 200, 201, 202, 206, 214, 219, 224, 228, 234, 236, 238, 242, 250, 250, 262, 281, 281, 309, 323, 335, 342, 355, 361, 365, 374, 383, 386, 387, 399, 401, 406, 408, 414, 428, 429, 439, 439, 737, 750, 781, 789, 790, 818, 833, 836, 859, 861, 866, 874, 886, 887, 912, 917], "q = (1, 0, 0)": [54, 60, 65, 68, 89, 94, 94, 95, 103, 107, 107, 110, 114, 121, 125, 125, 127, 147, 152, 153, 156, 165, 165, 169, 171, 172, 182, 182, 186, 187, 194, 195, 200, 200, 217, 217, 222, 223, 234, 235, 239, 246, 251, 252, 256, 258, 276, 284, 313, 315, 346, 346, 348, 363, 364, 368, 370, 383, 388, 389, 400, 406, 406, 416, 423, 430, 440, 441, 768, 770, 775, 776, 817, 824, 835, 838, 861, 865, 868, 873, 878, 883, 902, 904], "q = (1, 0, 1/2)": [55, 55, 68, 68, 91, 91, 97, 97, 100, 100, 115, 115, 121, 121, 127, 127, 132, 132, 152, 152, 157, 157, 164, 164, 177, 177, 180, 180, 185, 185, 190, 190, 207, 207, 216, 216, 224, 224, 235, 235, 241, 241, 251, 251, 258, 258, 279, 279, 314, 314, 347, 347, 354, 354, 367, 367, 375, 375, 391, 391, 399, 399, 412, 412, 428, 428, 440, 440, 768, 768, 776, 776, 819, 819, 838, 838, 863, 863, 872, 872, 879, 879, 903, 903]}, "dispersion_cm-1": {"(ζ, 0, 0)": {"ζ = 0": [0, 0, 0, 48, 54, 77, 78, 98, 99, 107, 113, 115, 116, 120, 122, 132, 132, 138, 140, 149, 150, 152, 152, 155, 159, 168, 168, 169, 178, 180, 184, 187, 188, 189, 190, 196, 199, 207, 227, 227, 228, 248, 253, 254, 265, 274, 282, 302, 334, 336, 342, 344, 360, 370, 372, 372, 380, 384, 398, 400, 404, 415, 416, 417, 419, 422, 434, 443, 734, 734, 750, 774, 798, 809, 809, 847, 870, 870, 870, 879, 888, 894, 896, 938], "ζ = 1/2*": [40, 43, 55, 70, 76, 86, 87, 95, 104, 106, 108, 112, 118, 122, 126, 127, 135, 140, 141, 148, 150, 154, 160, 162, 166, 169, 175, 177, 181, 186, 187, 188, 190, 195, 206, 209, 211, 212, 228, 232, 240, 245, 246, 254, 264, 265, 278, 282, 323, 328, 346, 354, 360, 362, 370, 375, 377, 384, 391, 397, 401, 406, 410, 412, 421, 423, 436, 442, 750, 754, 775, 776, 800, 810, 831, 846, 863, 865, 874, 877, 883, 883, 901, 919], "ζ = 1": [54, 60, 65, 68, 89, 94, 94, 95, 103, 107, 107, 110, 114, 121, 125, 125, 127, 147, 152, 153, 156, 165, 165, 169, 171, 172, 182, 182, 186, 187, 194, 195, 200, 200, 217, 217, 222, 223, 234, 235, 239, 246, 251, 252, 256, 258, 276, 284, 313, 315, 346, 346, 348, 363, 364, 368, 370, 383, 388, 389, 400, 406, 406, 416, 423, 430, 440, 441, 768, 770, 775, 776, 817, 824, 835, 838, 861, 865, 868, 873, 878, 883, 902, 904]}, "(0, ζ, 0)": {"ζ = 0": [0, 0, 0, 48, 54, 77, 78, 93, 104, 107, 113, 115, 116, 119, 124, 132, 132, 138, 141, 144, 151, 152, 152, 155, 155, 159, 168, 169, 179, 180, 184, 184, 188, 188, 189, 198, 206, 216, 227, 227, 228, 246, 253, 258, 265, 273, 284, 291, 335, 337, 342, 344, 360, 369, 372, 373, 380, 384, 397, 401, 404, 415, 416, 417, 419, 426, 433, 444, 734, 734, 750, 767, 791, 809, 809, 845, 847, 870, 870, 883, 894, 896, 915, 938], "ζ = 1/2*": [59, 69, 73, 77, 79, 83, 87, 94, 100, 108, 110, 118, 123, 124, 126, 130, 134, 138, 145, 146, 147, 150, 158, 161, 171, 176, 178, 182, 188, 190, 194, 194, 203, 204, 206, 214, 216, 220, 226, 228, 234, 237, 246, 250, 262, 267, 269, 274, 331, 331, 334, 334, 364, 365, 369, 380, 380, 383, 386, 389, 398, 407, 409, 414, 416, 432, 433, 444, 753, 756, 769, 772, 804, 824, 826, 840, 856, 863, 870, 874, 878, 887, 911, 914], "ζ = 1": [54, 60, 65, 68, 89, 94, 94, 95, 103, 107, 107, 110, 114, 121, 125, 125, 127, 147, 152, 153, 156, 165, 165, 169, 171, 172, 182, 182, 186, 187, 194, 195, 200, 200, 217, 217, 222, 223, 234, 235, 239, 246, 251, 252, 256, 258, 276, 284, 313, 315, 346, 346, 348, 363, 364, 368, 370, 383, 388, 389, 400, 406, 406, 416, 423, 430, 440, 441, 768, 770, 775, 776, 817, 824, 835, 838, 861, 865, 868, 873, 878, 883, 902, 904]}, "(0, 0, ζ)": {"ζ = 0": [0, 0, 0, 48, 54, 77, 78, 94, 99, 107, 113, 115, 116, 121, 122, 132, 132, 138, 140, 141, 150, 151, 152, 155, 156, 159, 168, 169, 178, 180, 184, 184, 188, 189, 190, 195, 199, 207, 227, 227, 228, 252, 253, 254, 265, 269, 282, 298, 334, 336, 342, 344, 360, 370, 372, 372, 380, 384, 400, 404, 406, 415, 416, 419, 419, 422, 443, 445, 734, 734, 750, 751, 798, 798, 809, 809, 870, 870, 870, 872, 894, 896, 932, 938], "ζ = 1/4*": [15, 17, 35, 43, 47, 82, 82, 92, 92, 99, 113, 114, 117, 123, 126, 132, 136, 138, 140, 141, 150, 150, 152, 153, 155, 160, 167, 169, 174, 176, 183, 185, 186, 189, 192, 195, 198, 209, 229, 230, 234, 250, 253, 253, 264, 267, 285, 296, 334, 335, 342, 344, 361, 368, 372, 373, 381, 384, 400, 402, 408, 414, 416, 419, 421, 423, 443, 445, 734, 734, 750, 750, 798, 798, 809, 809, 870, 870, 870, 871, 895, 896, 934, 938], "ζ = 1/2": [28, 28, 36, 36, 67, 67, 88, 88, 90, 90, 114, 114, 121, 121, 131, 131, 138, 138, 144, 144, 148, 148, 150, 150, 156, 156, 169, 169, 172, 172, 184, 184, 188, 188, 191, 191, 205, 205, 232, 232, 244, 244, 252, 252, 264, 264, 291, 291, 335, 335, 343, 343, 365, 365, 373, 373, 382, 382, 400, 400, 410, 410, 418, 418, 422, 422, 444, 444, 734, 734, 750, 750, 798, 798, 809, 809, 870, 870, 870, 870, 895, 895, 938, 938]}}, "density_of_states": {"bin_width_cm-1": 50, "percent_of_modes": [1, 9, 14, 15, 12, 6, 5, 10, 9, 0, 0, 0, 0, 0, 1, 4, 4, 7, 2]}, "mean_frequency_cm-1": 345, "mean_frequency_by_element_cm-1": {"Na": 180, "Ba": 99, "Cu": 197, "V": 422, "O": 417}, "debye_temperature_of_the_mean_frequency_K": 663, "widest_gap_cm-1": 289, "branch_groups": [{"branches": 68, "range_cm-1": [0, 445], "kinetic_energy_percent": {"O": 53, "Na": 18, "V": 12}}, {"branches": 16, "range_cm-1": [734, 938], "kinetic_energy_percent": {"O": 76, "V": 24}}], "zero_point_energy_meV_per_atom": 64.2, "vibrational_free_energy_meV_per_atom": {"50 K": 64, "100 K": 62, "200 K": 50, "298 K": 31, "600 K": -66, "1000 K": -249}, "vibrational_entropy_J_per_K_mol_atoms": {"50 K": 1.8, "100 K": 6.5, "200 K": 15.6, "298 K": 22.7, "600 K": 37.7, "1000 K": 49.8}, "isochoric_heat_capacity_J_per_K_mol_atoms": {"50 K": 4.0, "100 K": 9.8, "200 K": 16.2, "298 K": 19.3, "600 K": 23.0, "1000 K": 24.2}, "isochoric_specific_heat_at_298_K_J_per_g_K": 0.568, "mean_on_site_force_constant_N_per_m": {"Na": 49, "Ba": 98, "Cu": 188, "V": 807, "O": 230}, "rms_displacement_along_one_axis_at_298_K_Å": {"Na": 0.126, "Ba": 0.097, "Cu": 0.092, "V": 0.08, "O": 0.11}, "rms_displacement_along_one_axis_at_0_K_Å": {"Na": 0.068, "Ba": 0.039, "Cu": 0.043, "V": 0.039, "O": 0.063}, "rms_displacement_by_axis_at_298_K_Å": {"Na": {"a": 0.142, "b": 0.127, "c": 0.105}, "Ba": {"a": 0.099, "b": 0.105, "c": 0.083}, "Cu": {"a": 0.089, "b": 0.102, "c": 0.085}, "V": {"a": 0.079, "b": 0.084, "c": 0.078}, "O": {"a": 0.115, "b": 0.115, "c": 0.1}}}, "structure": {"cell": {"a": 9.352, "b": 5.712, "c": 13.994, "beta": 92.92}, "sites": [["Na", "8f", 0.1608, 0.4267, 0.0882], ["Ba", "4e", 0, 0.8837, 0.25], ["Cu", "4a", 0, 0, 0], ["V", "8f", 0.1776, 0.4194, 0.3716], ["O", "8f", 0.0555, 0.1953, 0.3944], ["O", "8f", 0.1277, 0.3279, 0.9229], ["O", "8f", 0.1514, 0.1453, 0.5839], ["O", "8f", 0.1821, 0.4685, 0.253]], "relaxed_in": "r²SCAN", "starting_structure": "a measured one from the Crystallography Open Database"}, "ground_state": {"method": "r²SCAN", "program": "dft", "energy_above_hull_meV_per_atom": 1, "magnetic_order": "antiferromagnetic"}, "notes_on_the_results": {"notes": ["The optical frequencies at Γ are without the shift of the longitudinal modes, which takes none above the highest.", "The zone's boundary is listed only where a wave doubles the cell. The softest mode there has 35% of its kinetic energy on Ba, 26% on O and 21% on V.", "The forces are those of its calculated antiferromagnetic order at 0 K.", "The remaining notes are on the crystal's structure and ground state.", "Without a U, the gap in r²SCAN of a compound with moments on an open d shell can be several times too narrow."]}, "run_times": {"this_property": ["r²SCAN single point, 199 runs (spin-polarised): from 25 s (56 atoms, 36 k-points) to 3.6 min (112 atoms, 18 k-points) on 16 vCPUs, summing to 5.2 h.", "PBEsol+U single point, 3 runs (56 atoms, spin-polarised): from 9 s (12 k-points) to 23 s (48 k-points) on 16 vCPUs (AMD EPYC), summing to 50 s.", "PBEsol+U search for the lowest filling of the orbitals (56 atoms, 4 k-points, spin-polarised, light settings): 84 s on 4 vCPUs (AMD EPYC).", "PBEsol+U relaxation (56 atoms, 12 k-points, spin-polarised, 6 steps): 24 s on 16 vCPUs (AMD EPYC).", "PBEsol+U single point with band energies, 2 runs (56 atoms, 48 k-points, spin-polarised): 54 s (bands at 17 k-points) and 73 s (bands at 48 k-points) on 16 vCPUs (AMD EPYC).", "PBEsol+U DFPT permittivity and Born charges with their ground state (56 atoms, 24 k-points, further k-points of its own for the field's response, spin-polarised): 3.3 min on 16 vCPUs (AMD EPYC).", "phonopy, phonon spectrum and thermal properties from given force constants (28 atoms): 23 s on 4 vCPUs (Intel Xeon).", "phonopy, phonon density of states from given force constants (28 atoms): 7 s on 4 vCPUs (Intel Xeon).", "phonopy, phonon dispersion from given force constants (28 atoms): 2 s on 4 vCPUs (Intel Xeon).", "Together these used 86 vCPU-hours."]}}